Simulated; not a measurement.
{"property": "core-level binding energies and their shifts (XPS)", "surface": "bare Pt(111)", "species": "Si2H6 (disilane), after a reaction on the surface. It is split into 2 × SiH (bonded to the surface's Pt) and 4 × H (bonded to the surface's Pt). Within the adsorbate 4 Si–H and 1 Si–Si bonds opened.", "structure_from": "r²SCAN+rVV10 in our DFT code relaxed it, after a search with a learned potential. That search was for the whole adsorbate and met this product on the way, so other products may lie lower, and the barrier to it wasn't calculated. In that functional it lies at -6.40 eV from the clean slab and the free adsorbate.", "series": ["Core levels of the products of the adsorption of Si2H6 on the close-packed faces of bare metals, changing the metal"], "slab": "The slab was cut from the bulk crystal, with 4 atomic layers. The lowest 2 are held at the bulk's places. Here its cell has 64 Pt, 2 Si and 6 H in all, on 1.07 nm², which makes 0.94 of the added species per nm².", "definition": "A binding energy is the energy that takes one electron out of that atom's core shell, with the other electrons relaxed and the nuclei held, as in the main line of an X-ray photoelectron spectrum (XPS). It counts from the Fermi level. For a shift from a gas, the clean face's work function is added. A shift is this line less the other, so that a positive one is a higher binding energy. Its initial-state part is the change in the depth of the shell's Kohn–Sham level without a hole, and its final-state part is the rest, which is negative where the hole is better screened. Satellites, multiplets and vibrations are left out.", "method": "Plane-wave PAW DFT in VASP 6.6.1, in r²SCAN, RPBE and PBEsol, all on that one structure, with a cutoff of 450 eV, real-space projectors, Gaussian smearing of 0.15 eV, a Γ-centred 3×3 mesh, and the Coulomb kernel cut off across the vacuum. The PAW files are Pt, Si_GW and H. Each energy is the difference of two self-consistent total energies, with and without the hole (ΔSCF). The hole is spherical and has no spin, and the rest of the core is frozen. The runs have no spin. The electron goes to the Fermi level. Our own classical correction, for a charge and its mirror image with the calculated dipole, takes out the repulsion of the hole's periodic images. Charges are Bader's, from critic2, and count the hole's own. They're only a rough guide to a shift, since a hole makes its atom's basin swell, and the border between two atoms of one element moves easily. So a species' gain of Bader electrons overstates what the hole draws from the slab, most of all where its atom is bonded to the surface. A bond here is a distance within about 0.4 Å of the sum of two covalent radii. For H that is 0.3 Å, so a line's fragment may be named without an H that bridges to the surface.", "scale": "The calculation gives only differences, so each functional is made to match one measured line of each element, which no shift depends on: Si 2p3/2 at 107.1 eV in SiH4 gas (our estimate from the 107.3 eV that Ozaki et al., 2016 give for Si 2p, which we take for the doublet's centre); Pt 4f7/2 at 71.07 eV from the Fermi level in platinum (as given by NIST Technical Note 1289).", "known_errors": "Our lab check was on faces of metals, clean and with atoms or small molecules. r²SCAN missed 19 measured shifts of the substrate's own top atoms by 0.07 eV on average, or 20% of their mean size (RPBE by 0.06 eV and PBEsol by 0.06 eV), and by 0.1 at most, and had the right sign in 15 of the 15 of 0.2 eV or more. It missed 34 binding energies by 0.20 eV on average, or 0.05% (RPBE by 0.26 eV and PBEsol by 0.27 eV), and by 0.7 at most. In a change of those from one species or surface to another it missed by 0.29 eV, or 23% of the changes' mean size. That met our own marks. It had no case like this one, with such a species on this sort of substrate, so these values' errors may be larger. On the molecules by which we chose the PAW files, r²SCAN's shifts differed on average from those of all-electron PySCF, whose whole core relaxes, by 0.18 eV for Si (7%; 6 molecules; 0.11 eV in the final-state part alone) and 0.03 eV for Pt (2%; 3 molecules; 0.05 eV in the final-state part alone). In tests on Al, Cu or Ru, a line moved by 0.02 eV on average and 0.07 at most with the holes twice as far apart, at the same coverage (6 holes, in PBEsol); by 0.01 eV on average and 0.02 at most with a finer k-mesh (6 holes, in PBEsol); by 0.04 eV on average and 0.14 at most with a cutoff of 600 eV and exact projectors (6 holes, in r²SCAN). At the top of a tall species the holes' distance moved one by 0.11 eV. No thicker slab of a metal was tested. No shift of a surface species from a free molecule was checked against measurements, and such a one also has the error of the face's vacuum level. The lines are for this coverage, and include the field of the species in the other cells. In three PBEsol tests outside metals, a quarter of the coverage moved a line by 0.14 to 0.37 eV, or 14 to 27% of the species' change to the vacuum level. A line also depends on its structure: bonds 0.02 Å shorter moved one molecule's Hf 4f by 0.22 eV.", "not_calculated": "The lines of 1 further sort of atom in or beside the species.", "substrate": {"about": "Its own lines are of a hole in a supercell of 64 atoms of the bulk crystal, at the slab's calculated lattice. The scales' crystals have lattices of their own, so even a pure metal's line can differ a little from the one that sets its scale.", "binding_energy_eV": {"Pt 4f7/2": {"r²SCAN": 71.06, "RPBE": 71.06, "PBEsol": 71.06}}, "clean_face's_work_function_eV": {"r²SCAN": 5.79, "RPBE": 5.53, "PBEsol": 5.84}, "work_function_with_the_species_in_r²SCAN_eV": 4.89}, "lines": [{"line": "Si 2p3/2", "atom": "Si1", "which_is": "Si in SiH, bonded to H, and to 3 Pt of the surface", "atoms_like_it_with_itself": 2, "bond_lengths_ang": {"H": [1.48], "surface Pt": [2.25, 2.28, 2.3]}, "height_over_the_clean_face's_outermost_heavy_atom_ang": 1.7, "binding_energy_eV": {"r²SCAN": 99.69, "RPBE": 99.72, "PBEsol": 99.8}, "shifts": [{"from": "free Si2H6's Si bonded to 3 H and Si", "eV": {"r²SCAN": -1.11, "RPBE": -1.32, "PBEsol": -0.99}, "initial-state_part_in_r²SCAN_eV": 2.28, "final-state_part_in_r²SCAN_eV": -3.39}], "in_r²SCAN": {"bader_charge_without_and_with_the_hole_e": [2.11, 0.74], "species'_gain_of_bader_electrons_with_the_hole": 2.03, "range_of_the_like_atoms'_initial-state_shifts_from_this_one_eV": [0.0, 0.11], "correction_for_the_hole's_images_already_included_eV": 0.0}}, {"line": "Pt 4f7/2", "atom": "Pt2", "which_is": "surface Pt bonded to H and 9 Pt, and to Si of the species", "atoms_like_it_with_itself": 3, "bond_lengths_ang": {"H": [1.84], "Pt": "2.74 to 2.88", "species Si": [2.27]}, "height_over_the_clean_face's_outermost_heavy_atom_ang": 0.1, "binding_energy_eV": {"r²SCAN": 71.7, "RPBE": 71.62, "PBEsol": 71.58}, "shifts": [{"from": "the substrate's own line", "eV": {"r²SCAN": 0.64, "RPBE": 0.56, "PBEsol": 0.52}, "initial-state_part_in_r²SCAN_eV": 0.16, "final-state_part_in_r²SCAN_eV": 0.48}], "in_r²SCAN": {"bader_charge_without_and_with_the_hole_e": [-0.45, -0.3], "correction_for_the_hole's_images_already_included_eV": 0.0}}, {"line": "Pt 4f7/2", "atom": "Pt3", "which_is": "surface Pt bonded to 2 H and 9 Pt", "atoms_like_it_with_itself": 2, "bond_lengths_ang": {"H": [1.85, 1.87], "Pt": "2.69 to 2.87"}, "height_over_the_clean_face's_outermost_heavy_atom_ang": 0.1, "binding_energy_eV": {"r²SCAN": 71.02, "RPBE": 70.99, "PBEsol": 70.97}, "shifts": [{"from": "the substrate's own line", "eV": {"r²SCAN": -0.04, "RPBE": -0.07, "PBEsol": -0.09}, "initial-state_part_in_r²SCAN_eV": -0.3, "final-state_part_in_r²SCAN_eV": 0.26}], "in_r²SCAN": {"bader_charge_without_and_with_the_hole_e": [-0.01, 0.06], "range_of_the_like_atoms'_initial-state_shifts_from_this_one_eV": [0.0, 0.15], "correction_for_the_hole's_images_already_included_eV": 0.0}}, {"line": "Pt 4f7/2", "atom": "Pt4", "which_is": "surface Pt bonded to 9 Pt, and to 2 Si of the species", "atoms_like_it_with_itself": 1, "bond_lengths_ang": {"Pt": "2.82 to 2.91", "species Si": [2.3, 2.3]}, "height_over_the_clean_face's_outermost_heavy_atom_ang": 0.2, "binding_energy_eV": {"r²SCAN": 72.07, "RPBE": 71.97, "PBEsol": 71.91}, "shifts": [{"from": "the substrate's own line", "eV": {"r²SCAN": 1.01, "RPBE": 0.9, "PBEsol": 0.85}, "initial-state_part_in_r²SCAN_eV": 0.47, "final-state_part_in_r²SCAN_eV": 0.54}], "in_r²SCAN": {"bader_charge_without_and_with_the_hole_e": [-0.82, -0.64], "correction_for_the_hole's_images_already_included_eV": 0.0}}, {"line": "Pt 4f7/2", "atom": "Pt5", "which_is": "surface Pt bonded to 9 Pt, and to Si of the species", "atoms_like_it_with_itself": 1, "bond_lengths_ang": {"Pt": "2.65 to 2.97", "species Si": [2.25]}, "height_over_the_clean_face's_outermost_heavy_atom_ang": 0.1, "binding_energy_eV": {"r²SCAN": 71.5, "RPBE": 71.42, "PBEsol": 71.39}, "shifts": [{"from": "the substrate's own line", "eV": {"r²SCAN": 0.43, "RPBE": 0.36, "PBEsol": 0.32}, "initial-state_part_in_r²SCAN_eV": 0.03, "final-state_part_in_r²SCAN_eV": 0.4}], "in_r²SCAN": {"bader_charge_without_and_with_the_hole_e": [-0.51, -0.38], "correction_for_the_hole's_images_already_included_eV": 0.0}}], "agreement_of_the_functionals": {"shifts_whose_sign_they_agree_on": 4, "shifts_whose_sign_they_disagree_on": 0, "other_shifts_within_0.1_eV_of_zero_in_one_or_more": 1, "their_mean_span": "0.16 eV, or 24% of the shifts' mean size"}, "clean_face's_top_atoms'_binding_energies_in_r²SCAN_eV": ["Pt bonded to 9 Pt, 0.0 Å deep: 70.72", "Pt bonded to 12 Pt, 2.3 Å deep: 71.01"], "structure": {"about": "In Å, with z along the outward normal. The atoms with lines are numbered, and the rest of the species and the slab's nearest atoms follow.", "cell_ang": [[11.102, 0.0, 0.0], [-5.551, 9.615, 0.0], [0.0, 0.0, 20.0]], "atoms": ["Si1 0.00 0.00 0.00", "Pt2 -4.39 0.76 -1.59", "Pt3 -7.10 -3.96 -1.62", "Pt4 -1.56 0.78 -1.50", "Pt5 1.32 0.85 -1.61", "H 0.04 0.00 1.48", "Si -3.06 1.66 0.00", "H -3.09 1.68 1.49", "H -5.79 -0.06 -0.72", "H -8.50 -4.76 -0.70", "H -5.68 -4.82 -0.77", "Pt -2.97 3.24 -1.61", "Pt -0.20 -1.70 -1.50", "Pt 3.97 0.82 -1.67", "Pt 2.63 3.20 -1.72", "Pt -5.73 -1.64 -1.67", "Pt -8.47 -1.59 -1.75", "Pt -0.12 3.20 -1.68", "Pt 2.60 1.58 -3.99", "Pt -4.30 -4.00 -1.67", "Pt -5.78 3.22 -1.73", "Pt -8.49 -3.22 -3.97", "Pt -5.73 -3.21 -3.98", "Pt -2.97 -1.68 -1.73", "Pt -9.93 -4.02 -1.61", "Pt -4.32 -0.79 -3.98", "Pt -5.70 1.59 -3.99", "Pt -0.18 1.59 -3.94", "Pt -7.12 -5.63 -3.96", "Pt 1.21 -0.80 -3.96", "Pt -2.93 1.59 -3.94", "Pt -1.53 -0.80 -3.92"]}, "run_times": ["the ground state of a slab in VASP, in PBEsol and then RPBE and then r²SCAN (72 atoms): 1,445 s on 16 vCPUs (Intel Xeon).", "a core hole of a slab in VASP, in PBEsol and then RPBE and then r²SCAN, 5 runs (72 atoms): 1,158 to 1,956 s each on 16 vCPUs (AMD EPYC, Intel Xeon)."]}